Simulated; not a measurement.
{"material": "amorphous Ge₃₅Ga₇Se₅₈", "family": "infrared chalcogenide glasses", "design": {"base": "Se", "second": "Ga", "second_percent": 7, "third": "Ge", "third_percent": 35, "fourth": null, "fourth_percent": 0}, "nominal_atomic_percent": {"Ga": 7.0, "Ge": 35.0, "Se": 58.0}, "method": "One cell of this glass, which learned potentials quenched from the melt and DFT then relaxed. One cell's values scatter about the glass's. The melts were cooled under a load, which was chosen to bring six trial glasses near their measured densities. So fast a quench leaves more disorder than a real glass has, and the composition may really crystallise or unmix. VASP then calculated the cells in r²SCAN+rVV10 at one k-point, without spin. A cell counts as relaxed if no force is over 0.15 eV/Å. A learned potential proposes how the ions follow a strain or a field, and directions in which it slides are pinned. That can leave one cell's modulus a fifth too high. The moduli are Voigt's averages, an upper bound. Neighbours are counted within 0.4 Å of the sum of their covalent radii but not across four-membered rings, and their means are over the atoms. The mean bond length averages each kind of bond's median. The formation energy is from the elements' crystals and molecules, whose runs had their own cutoff and k-meshes, with no correction. The electrons' responses are plain r²SCAN's. The spectrum is of independent electrons on a finer mesh, with the empty bands raised by HSE06's shift. Tauc's line is fitted where α is 100,000 to 400,000 per cm. The index is at 1550 nm, from that spectrum alone. The index leaves out the defects' absorption, below the Tauc gap or under 0.25 eV in r²SCAN. A nearly gapless cell's index can be a fifth from the others'.", "check_against_measurements": {"summary": "Against measurements on chalcogenide films and glasses, this method's mean error, and its root-mean-square error in a change, were: density 3% low and 4% (32 cases, and 1 with no value); Young's modulus 14% low and 20% (32 cases); index 7% high and 11% (18 cases); dielectric constant κ 4% high and 24% (8 cases, and 2 with no value); Tauc gap 22% low and 29% (27 cases). Over amorphous materials of all sorts, they were 1% high and 2% for 50 bond lengths, and 1% high and 13% for 53 coordination numbers. Between like materials the Tauc gap did no better than predicting no change. There were too few cases to judge dielectric constant κ. No formation energy or thermal conductivity was compared.", "properties": {"density": {"bar": "met", "least_change_taken_as_resolved": "10%"}, "Young's modulus": {"bar": "missed, with an error in a change of 20%, against a bar of 13% and 44% for predicting no change", "least_change_taken_as_resolved": "22%"}, "refractive index": {"bar": "missed, with an error in a change of 11%, against a bar of 3.5% and 22% for predicting no change", "least_change_taken_as_resolved": "13%"}, "mean bond length": {"bar": "missed, with an error in a change of 2.7% among films, against a bar of 2% and 22% for predicting no change", "least_change_taken_as_resolved": "4%"}, "mean coordination number": {"bar": "missed, with an error in a change of 13% (15% among films), against a bar of 10% and 69% for predicting no change", "least_change_taken_as_resolved": "17%"}}, "failed": {"Tauc gap, between like materials": "an error in a change of 29%, against a bar of 9% and 24% for predicting no change"}}, "atoms_in_the_cell": {"Ga": 8, "Ge": 35, "Se": 58}, "density_g_per_cm3": 4.465, "youngs_modulus_gpa": 19.697, "mean_coordination": 2.931, "mean_bond_length_angstrom": 2.434, "formation_energy_ev_per_atom": -0.251, "bulk_modulus_gpa": 15.623, "shear_modulus_gpa": 7.635, "failures": [], "structure_from_the_learned_potential": {"cubic_cell_side_angstrom": 14.051, "positions_angstrom": {"Ga": [[12.487, 10.557, 4.757], [0.849, 13.192, 4.476], [9.042, 4.303, 3.795], [3.248, 1.805, 11.15], [9.482, 1.312, 4.864], [0.23, 7.277, 9.68], [8.003, 11.876, 10.388], [5.874, 2.256, 4.92]], "Ge": [[8.209, 0.021, 3.214], [9.984, 9.3, 2.337], [6.049, 3.901, 10.459], [11.19, 1.151, 1.099], [13.381, 7.071, 6.261], [3.142, 12.253, 11.006], [9.691, 11.421, 7.401], [11.892, 12.39, 1.953], [12.015, 7.225, 13.228], [8.473, 7.257, 6.079], [3.131, 10.792, 5.312], [10.879, 0.189, 10.284], [5.249, 13.278, 4.034], [2.336, 5.778, 1.613], [8.989, 2.68, 11.367], [12.971, 3.949, 0.872], [5.616, 9.997, 12.436], [6.268, 0.185, 9.667], [4.413, 8.546, 2.897], [12.145, 5.433, 7.715], [2.702, 7.463, 6.382], [13.404, 2.908, 5.362], [9.67, 4.986, 0.483], [0.232, 13.575, 12.266], [1.371, 6.359, 12.862], [9.135, 5.242, 10.773], [10.626, 6.617, 9.28], [6.519, 8.033, 1.322], [12.12, 13.616, 7.086], [3.512, 13.025, 13.3], [9.242, 11.377, 13.549], [5.746, 8.493, 5.051], [2.084, 4.583, 7.588], [1.963, 2.314, 0.109], [2.858, 1.8, 5.436]], "Se": [[0.884, 1.845, 11.714], [4.265, 6.101, 2.886], [11.603, 3.257, 7.035], [10.359, 11.728, 9.836], [4.349, 10.362, 10.422], [5.261, 7.841, 13.289], [3.68, 3.981, 10.351], [10.132, 6.023, 4.996], [3.752, 0.062, 9.53], [0.815, 4.22, 2.44], [9.437, 8.285, 8.022], [1.291, 7.729, 0.744], [0.016, 4.925, 9.14], [1.745, 12.258, 6.496], [4.835, 10.041, 6.724], [9.794, 0.086, 7.001], [6.235, 6.466, 6.268], [13.386, 5.108, 12.611], [1.351, 13.051, 0.279], [11.439, 10.416, 0.433], [9.433, 6.677, 12.833], [6.855, 12.413, 8.315], [0.862, 11.908, 10.669], [3.059, 4.725, 13.569], [12.838, 0.37, 4.982], [1.256, 2.172, 7.156], [4.743, 0.351, 6.142], [12.62, 8.222, 4.357], [8.035, 9.193, 4.805], [4.068, 3.769, 5.111], [2.089, 7.67, 11.074], [0.682, 8.579, 7.642], [7.808, 9.784, 11.518], [7.954, 3.094, 5.67], [4.289, 1.26, 13.308], [1.1, 5.644, 5.441], [12.332, 11.203, 7.096], [9.022, 13.818, 0.987], [0.009, 11.403, 3.091], [2.04, 0.935, 3.427], [10.458, 3.05, 13.392], [10.436, 11.421, 3.772], [5.988, 1.149, 2.696], [6.901, 3.339, 12.56], [11.96, 13.649, 12.555], [7.888, 10.212, 1.268], [2.17, 8.837, 4.317], [7.215, 13.714, 11.736], [6.78, 2.305, 8.779], [5.163, 11.63, 0.164], [10.865, 2.678, 3.394], [11.533, 5.89, 1.653], [13.036, 0.387, 9.038], [3.726, 11.723, 3.184], [12.135, 8.081, 10.479], [7.051, 5.922, 9.767], [7.284, 12.222, 4.415], [7.753, 4.733, 1.835]]}}, "structure_relaxed_by_dft": {"cubic_cell_side_angstrom": 14.189, "positions_angstrom": {"Ga": [[12.597, 10.716, 4.818], [0.951, 13.31, 4.569], [9.247, 4.165, 3.868], [3.128, 1.892, 11.463], [9.552, 1.192, 4.723], [0.142, 7.333, 9.9], [7.932, 12.072, 10.279], [5.92, 2.277, 4.781]], "Ge": [[8.159, 14.17, 3.11], [10.284, 9.466, 2.283], [5.963, 3.961, 10.598], [11.264, 0.868, 0.55], [13.331, 7.179, 6.49], [3.072, 12.458, 11.366], [9.75, 11.699, 7.266], [12.162, 12.588, 1.941], [12.168, 7.272, 13.468], [8.748, 7.273, 6.084], [3.141, 10.515, 5.029], [10.697, 0.332, 10.243], [4.881, 13.464, 3.563], [2.333, 6.095, 1.69], [8.978, 2.797, 11.467], [13.251, 3.989, 0.919], [5.743, 10.172, 12.433], [6.097, 0.264, 9.662], [5.197, 8.651, 2.663], [12.271, 5.41, 7.928], [2.505, 7.521, 6.427], [13.59, 2.925, 5.449], [9.837, 4.975, 0.521], [0.032, 13.591, 13.188], [1.425, 6.574, 13.078], [9.12, 5.317, 10.93], [10.673, 6.584, 9.43], [7.025, 7.97, 0.972], [12.263, 13.789, 7.224], [3.936, 13.207, 13.521], [9.524, 11.596, 13.624], [6.096, 8.568, 4.981], [2.007, 4.666, 7.71], [2.168, 1.705, 0.458], [2.955, 1.877, 5.556]], "Se": [[0.877, 1.727, 12.35], [4.093, 6.534, 3.185], [11.832, 3.234, 7.204], [10.3, 11.987, 9.734], [4.309, 10.638, 10.568], [5.322, 8.07, 13.331], [3.588, 4.1, 10.635], [10.333, 5.828, 5.19], [3.565, 0.129, 9.786], [0.883, 4.439, 2.512], [9.591, 8.255, 8.103], [1.147, 7.973, 0.801], [0.005, 4.951, 9.368], [2.178, 12.28, 6.311], [4.824, 9.852, 6.576], [9.915, 0.128, 6.952], [6.528, 6.435, 6.032], [13.615, 5.217, 12.828], [2.096, 13.262, 0.78], [11.725, 10.657, 0.404], [9.566, 6.705, 13.033], [6.698, 12.673, 8.256], [0.781, 12.047, 11.4], [3.162, 5.144, 13.835], [13.078, 0.344, 5.15], [1.332, 2.213, 7.288], [4.829, 0.436, 6.009], [12.223, 8.354, 4.738], [8.382, 9.318, 4.938], [4.106, 3.847, 5.016], [1.998, 7.886, 11.243], [0.492, 8.635, 7.885], [7.834, 9.948, 11.37], [8.04, 2.956, 5.654], [4.479, 1.37, 13.458], [0.835, 5.667, 5.614], [12.423, 11.382, 7.156], [9.02, 13.89, 0.824], [0.04, 11.537, 3.162], [1.966, 1.055, 3.562], [10.55, 3.097, 13.383], [10.603, 11.641, 3.71], [6.217, 1.387, 2.528], [6.907, 3.452, 12.681], [11.554, 13.779, 12.506], [8.165, 10.249, 1.205], [1.593, 8.824, 4.593], [7.228, 13.962, 11.648], [6.544, 2.427, 8.818], [5.704, 11.817, 0.026], [11.053, 2.588, 3.469], [11.698, 5.88, 1.695], [13.053, 0.3, 9.268], [3.955, 10.767, 2.8], [12.138, 8.019, 10.728], [7.052, 5.958, 9.858], [7.042, 12.353, 4.072], [7.962, 4.658, 1.906]]}}, "run_times": ["melt and quench on a learned NEP in LAMMPS, and an anneal on PET-MAD-S 1.6, 6 runs (96 to 101 atoms): 868 to 971 s each on 4 vCPUs (Intel Xeon).", "r²SCAN+rVV10 relaxation in VASP, 6 runs (96 to 101 atoms): 441 to 1,536 s each on 16 vCPUs (AMD EPYC, Intel Xeon).", "r²SCAN response to a field in VASP, 4 runs (96 to 101 atoms): 1,133 to 2,380 s each on 16 vCPUs (AMD EPYC, Intel Xeon).", "r²SCAN+rVV10 force constants in VASP, 4 runs (96 to 101 atoms): 408 to 703 s each on 16 vCPUs (AMD EPYC, Intel Xeon).", "r²SCAN+rVV10 elastic constants in VASP, 6 runs (96 to 101 atoms): 659 to 1,231 s each on 16 vCPUs (AMD EPYC, Intel Xeon).", "HSE06 levels in VASP, 4 runs (96 to 101 atoms): 119 to 208 s each on 16 vCPUs (AMD EPYC, Intel Xeon).", "r²SCAN optical spectrum in VASP, 4 runs (96 to 101 atoms): 327 to 1,011 s each on 16 vCPUs (AMD EPYC, Intel Xeon)."]}